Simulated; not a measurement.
{"series": "Al(CH3)2Cl* → Al(CH3)Cl* + CH3* on Al₃Ta(110)", "what_changes": "the layer that covers the face", "about": "These values are gathered from the members' own records, and the series may have further members that aren't given here. A pair of members is compared in the methods that have both. The methods disagree on it if two put it in opposite orders, each by more than any stated margin, and it's otherwise too close to tell if one is within that margin. Signs are counted likewise. A percentage is null where the mean size is within the margin. Agreement between methods doesn't show that they're right.", "quantities": [{"quantity": "the top above the free molecule, in eV", "methods_and_checks": ["Plane-wave PAW DFT. rev-vdW-DF2 made the structures and vibrations, from starts that learned potentials proposed, and r²SCAN+rVV10, optB88-vdW and RPBE are single points on those structures. optB88-vdW is close kin to rev-vdW-DF2, so their agreement shows little. RPBE has no dispersion, so it binds large fragments too weakly, to the slab and to each other. A star marks what is adsorbed. Energies are electronic, with no zero-point energy unless they say so. PET-MAD ran with D3 dispersion. A covered cell keeps its whole layer, and no barrier to getting through that is counted. Against 15 barriers of small molecules on Ru, Rh, Ir and NiAl, derived from measurements (three are those of functionals that match molecular beams, one of them RPBE), the mean absolute error was 0.41 eV (46% of the mean size) in rev-vdW-DF2, 0.50 (55%) in r²SCAN+rVV10, 0.35 (39%) in optB88-vdW and 0.16 (18%) in RPBE. On average rev-vdW-DF2 put the 7 from the gas 0.56 eV (77%) too low, the 5 splittings on the surface 0.29 eV (31%) too low and the 3 recombinations 0.28 eV (22%) too high. In rev-vdW-DF2, 29 differences between them of over 0.2 eV (0.87 on average) were 58% off, and 86% had the right sign. So rev-vdW-DF2 missed our pass mark (0.2 eV and 25%, with differences under 50% off and 85% right in sign). RPBE met it. Trends between faces are barely tested. No measured case had a halogen, a precursor or a large ligand, or was on Mo or a silicide. That check is of clean faces. Among spectators only two values were checked, water's binding among O on Ru and CO's barrier to burning among O on Rh (with 0.44 of a layer, against the measured 0.5), and the mean absolute error was 0.18 eV (20% of the mean size) in rev-vdW-DF2, 0.33 (37%) in r²SCAN+rVV10, 0.18 (21%) in optB88-vdW and 0.27 (30%) in RPBE. These are too few for a pass."], "members": [{"member": "none", "note": "The Al–C distance is already 2.66 Å in the minimum before this saddle, which is past what counts as a bond.", "rev-vdW-DF2": -1.08, "optB88-vdW": -1.03, "RPBE": -0.23}, {"member": "N(CH3)2*, 5 in the cell, or 3.6 a nm²", "note": "Its own record lists doubts. ", "rev-vdW-DF2": -0.08, "r²SCAN+rVV10": -0.26, "optB88-vdW": -0.17, "RPBE": 1.61}, {"member": "I*, 8 in the cell, or 5.7 a nm²", "note": "The saddle's mode hardly changes the reacting Al–C distance, so it's mainly another motion, such as a turn, a slide or an approach to the slab. Its own record lists doubts. ", "rev-vdW-DF2": 0.23, "r²SCAN+rVV10": 0.26, "optB88-vdW": 0.15, "RPBE": 1.69}, {"member": "Br*, 10 in the cell, or 7.2 a nm²", "note": "Its own record lists doubts. ", "r²SCAN+rVV10": 0.08, "optB88-vdW": 0.06, "RPBE": 1.3}, {"member": "CH3*, 12 in the cell, or 8.6 a nm²", "note": "Its own record lists doubts. ", "r²SCAN+rVV10": 2.16, "optB88-vdW": 2.56, "RPBE": 4.58}, {"member": "CH3O*, 12 in the cell, or 8.6 a nm²", "note": "Its own record lists doubts. ", "optB88-vdW": 0.86, "RPBE": 2.73}, {"member": "Cl*, 12 in the cell, or 8.6 a nm²", "note": "On the lowest proposed path DFT found no saddle, and its products relaxed straight back to the reactants. The path may rise further, so the barrier is a lower bound for it. Its own record lists doubts. ", "rev-vdW-DF2": 0.68, "r²SCAN+rVV10": 0.52, "optB88-vdW": 0.76, "RPBE": 2.67}, {"member": "F*, 21 in the cell, or 15.1 a nm²", "note": "Its own record lists doubts. ", "rev-vdW-DF2": 0.15, "r²SCAN+rVV10": -0.13, "optB88-vdW": -0.01, "RPBE": 1.32}, {"member": "Al*, 24 in the cell, or 17.2 a nm²", "note": "Its own record lists doubts.", "rev-vdW-DF2": -0.57, "r²SCAN+rVV10": -0.63, "optB88-vdW": -0.57, "RPBE": 0.25}, {"member": "Ta*, 25 in the cell, or 17.9 a nm²", "note": "On the lowest proposed path DFT found no saddle, and its start relaxed straight to the products. Its own record lists doubts.", "rev-vdW-DF2": -3.51, "r²SCAN+rVV10": -4.16, "optB88-vdW": -3.35, "RPBE": -2.26}]}]}